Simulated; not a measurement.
{"material": "amorphous Ga₂Sn₂O₇ on monolayer WSe₂", "family": "amorphous insulators on monolayer channels", "design": {"channel": "WSe2", "host": "Ga", "guest": "Sn", "share": 0.5, "nitrogen": 0}, "what": "one periodic stack of amorphous Ga₂Sn₂O₇ and monolayer WSe₂, with two interfaces", "formula": "Ga24Sn24W12H8O88Se24", "method": "A stack is periodic, with one perfect trigonal prismatic sheet of 12 formula units between the two faces of a film of the insulator. The film was melted and quenched alone by the learned potential PET-MAD, with every mass set to 25 u, and four hydrogens on each face, which extra anions balance (two H₂O in an oxide). Restraints kept it within 21 Å, the anions apart, and each hydrogen on an anion near its face. That potential, with D3's dispersion, laid the sheet on the film and set the stack's height. Then r²SCAN+rVV10 relaxed its atoms for up to about eight steps at Γ, and r²SCAN at one other k-point lined up the sheet and the film's middle by the potentials at their atoms. The insulator's edges are medians over 6 cells of the glass alone, which PET-MAD quenched and r²SCAN relaxed. They are from PBE0 with 1/ε∞ of exact exchange, in one snapshot of PET-MAD's zero-point and 300 K vibrations. The sheet is cut from the 2H crystal, as r²SCAN+rVV10 relaxes that. Its edges are the free sheet's in HSE06, each moved as spin–orbit coupling moves r²SCAN's. The code is our DFT code, but for the crystal, the spin–orbit shifts and the glass's ε∞, which are VASP's.", "check_against_measurements": {"summary": "This method failed its check, against 20 barriers for holes by photoemission on MoS₂ and WS₂ of one or more layers. A change of insulator was 1.31 eV off (root mean square), where 0.5 was allowed and predicting no change gives 1.28. The values were 1.0 eV off, and the worst, one each of TiO₂ and ZnO, 2.5 eV. Three changes of channel on silica were 0.95 eV off, against 0.57. Six conduction edges by internal photoemission were from 0.4 eV too low to 1.4 eV too high. These figures are from before hydrogen was tethered to the anions in the melt. The channel's gap, which the barrier for electrons subtracts, is unchecked, as are the density, the permittivity and the bonds.", "properties": {}}, "caveats": ["The barriers rest on the dipoles of the film's faces, which the potential and the assumed amount of hydrogen set, and the standard errors leave that out. The potential feels no long-range field, and nothing keeps a film unpolarised. So a stack's barriers are for the film's middle, between faces whose own can differ by 2 eV. An insulator that is grown on a sheet may meet it quite differently, and its screening of the sheet's gap isn't included.", "A stack has a gap if r²SCAN gives it over 0.3 eV at its one k-point. The others are averaged in, and the mean is unsound if they are the majority.", "By our own rule, a cell is partly crystallised if its cations' strongest Bragg peak is over half a perfect crystal's. Glassy ones have 0.15 to 0.4 of it, and some lie between.", "The hybrid's gaps of these glasses can miss those of real films by about 2 eV either way. Silica's is 9.9 eV against a measured 8.9 (Afanas'ev and Stesmans, 2000).", "The quick quench leaves defects in some films, such as molecules of water, or silicon with under four anions."], "this_stack": {"electron_barrier_ev": -1.861, "hole_barrier_ev": 3.477, "r2scan_gap_at_one_k_point_ev": 0.374}, "mean_of_all_stacks": {"electron_barrier_ev": -1.832, "hole_barrier_ev": 3.447, "percent_with_a_gap": 56.25}, "partly_crystallised": false, "strongest_bragg_peak_of_the_cations": 0.27, "closest_pair_across_without_hydrogen": {"atoms": "Se–O", "angstrom": 2.86}, "hydrogens_on_no_anion": 0, "oxygens_with_two_or_more_hydrogens": 0, "quench_ps": 15.0, "structure_from_learned_potential": {"lattice_angstrom": [[11.424, 0.0, 0.0], [-5.712, 9.894, 0.0], [0.0, 0.0, 26.042]], "sites_fractional": [["W", 0.1761, 0.6672, 0.0641], ["Se", 0.8424, 0.3341, 0.0008], ["Se", 0.8435, 0.3335, 0.1286], ["W", 0.3428, 0.0026, 0.0631], ["Se", 0.009, 0.6662, 0.0014], ["Se", 0.0107, 0.667, 0.1288], ["W", 0.175, 0.1669, 0.0639], ["Se", 0.8436, 0.8338, 0.0019], ["Se", 0.8424, 0.8336, 0.1287], ["W", 0.3422, 0.5008, 0.0635], ["Se", 0.0077, 0.1658, 0.0001], ["Se", 0.0095, 0.1678, 0.1283], ["W", 0.5095, 0.8351, 0.0639], ["Se", 0.1757, 0.5006, 0.9994], ["Se", 0.1761, 0.5006, 0.1274], ["W", 0.5091, 0.3336, 0.0638], ["Se", 0.1736, 0.9994, 0.9999], ["Se", 0.1767, 0.0014, 0.1279], ["W", 0.6762, 0.667, 0.0646], ["Se", 0.3421, 0.3339, 0.0002], ["Se", 0.3419, 0.334, 0.127], ["W", 0.8422, 0.0008, 0.0648], ["Se", 0.5109, 0.6683, 0.0002], ["Se", 0.5088, 0.6674, 0.1272], ["W", 0.6755, 0.1673, 0.0647], ["Se", 0.3425, 0.8341, 0.9997], ["Se", 0.3424, 0.8369, 0.1263], ["W", 0.843, 0.5003, 0.0651], ["Se", 0.5108, 0.1683, 0.9999], ["Se", 0.5081, 0.1675, 0.128], ["W", 0.0097, 0.8332, 0.0649], ["Se", 0.6771, 0.501, 0.0007], ["Se", 0.675, 0.4999, 0.1285], ["W", 0.0094, 0.3335, 0.0641], ["Se", 0.6767, 0.0017, 0.0008], ["Se", 0.6748, 0.0003, 0.1287], ["O", 0.2687, 0.0852, 0.4366], ["Ga", 0.2604, 0.3572, 0.7796], ["Sn", 0.4588, 0.456, 0.3201], ["O", 0.3547, 0.9237, 0.369], ["O", 0.406, 0.243, 0.5581], ["Ga", 0.168, 0.5368, 0.4947], ["Ga", 0.4218, 0.7426, 0.5712], ["O", 0.9635, 0.7683, 0.9074], ["Ga", 0.0656, 0.6053, 0.3227], ["O", 0.9874, 0.8199, 0.7927], ["O", 0.0038, 0.5015, 0.4636], ["O", 0.2399, 0.9883, 0.5441], ["O", 0.2726, 0.828, 0.4601], ["O", 0.4006, 0.2649, 0.3496], ["O", 0.0079, 0.4313, 0.3481], ["O", 0.3715, 0.4054, 0.2475], ["Sn", 0.624, 0.8101, 0.327], ["O", 0.0967, 0.1808, 0.6424], ["O", 0.1187, 0.4088, 0.2521], ["Sn", 0.3883, 0.0772, 0.6024], ["Sn", 0.4592, 0.5981, 0.6807], ["Sn", 0.3162, 0.1431, 0.8481], ["O", 0.9745, 0.3167, 0.7161], ["Sn", 0.1588, 0.7937, 0.5278], ["O", 0.9274, 0.9673, 0.4459], ["O", 0.7967, 0.3194, 0.5356], ["Ga", 0.058, 0.783, 0.7327], ["O", 0.6383, 0.2134, 0.3517], ["O", 0.5949, 0.9031, 0.5693], ["O", 0.7876, 0.6072, 0.4787], ["O", 0.5474, 0.516, 0.3922], ["O", 0.4278, 0.4351, 0.4861], ["O", 0.5745, 0.99, 0.8387], ["O", 0.5113, 0.6546, 0.543], ["O", 0.3471, 0.7004, 0.2138], ["O", 0.105, 0.7001, 0.3862], ["O", 0.4917, 0.0629, 0.5322], ["Ga", 0.9031, 0.3002, 0.4837], ["Ga", 0.2306, 0.1471, 0.3743], ["Ga", 0.72, 0.2384, 0.6687], ["O", 0.3138, 0.7406, 0.8354], ["O", 0.0878, 0.1691, 0.358], ["O", 0.8669, 0.7231, 0.3806], ["O", 0.7988, 0.945, 0.3612], ["O", 0.9036, 0.966, 0.7255], ["Sn", 0.7966, 0.7898, 0.6867], ["O", 0.825, 0.7846, 0.5507], ["Ga", 0.808, 0.6255, 0.3186], ["Sn", 0.9304, 0.6134, 0.4308], ["O", 0.1867, 0.979, 0.7379], ["O", 0.6379, 0.6412, 0.7312], ["O", 0.5665, 0.2762, 0.4535], ["O", 0.7364, 0.1, 0.7032], ["O", 0.4432, 0.2846, 0.8944], ["Sn", 0.9166, 0.118, 0.6712], ["O", 0.4115, 0.517, 0.8102], ["O", 0.7721, 0.9161, 0.9056], ["Ga", 0.3472, 0.8079, 0.687], ["O", 0.8039, 0.1009, 0.5069], ["Sn", 0.7655, 0.0036, 0.4382], ["O", 0.3949, 0.7076, 0.6394], ["O", 0.0915, 0.1911, 0.7604], ["Sn", 0.0169, 0.5088, 0.6974], ["O", 0.1176, 0.9583, 0.3618], ["Sn", 0.4057, 0.1507, 0.4921], ["O", 0.9173, 0.5397, 0.753], ["Ga", 0.9435, 0.916, 0.3779], ["O", 0.3181, 0.4169, 0.7122], ["O", 0.8456, 0.201, 0.6141], ["O", 0.2505, 0.6675, 0.319], ["Ga", 0.1972, 0.8993, 0.4126], ["O", 0.5919, 0.982, 0.4187], ["O", 0.6339, 0.6905, 0.6379], ["Sn", 0.3182, 0.7387, 0.395], ["O", 0.1131, 0.0521, 0.8431], ["O", 0.9438, 0.6213, 0.2855], ["Ga", 0.385, 0.9179, 0.8395], ["O", 0.5053, 0.6417, 0.2864], ["Ga", 0.6958, 0.816, 0.5823], ["Sn", 0.5002, 0.6122, 0.4497], ["O", 0.252, 0.6812, 0.5421], ["Sn", 0.6782, 0.1104, 0.5594], ["O", 0.8168, 0.9358, 0.6337], ["Ga", 0.8442, 0.7985, 0.4795], ["O", 0.867, 0.2191, 0.4198], ["O", 0.4363, 0.0895, 0.8076], ["Sn", 0.3012, 0.5626, 0.2677], ["O", 0.2572, 0.9465, 0.8751], ["O", 0.3619, 0.1836, 0.664], ["O", 0.1639, 0.7072, 0.7145], ["O", 0.8418, 0.4172, 0.6513], ["O", 0.1418, 0.3983, 0.8169], ["O", 0.869, 0.1944, 0.3124], ["O", 0.4871, 0.7203, 0.3848], ["O", 0.6204, 0.2495, 0.7298], ["O", 0.7931, 0.2782, 0.8024], ["O", 0.5728, 0.94, 0.3038], ["O", 0.3162, 0.8935, 0.6303], ["O", 0.4093, 0.704, 0.7317], ["O", 0.8124, 0.0665, 0.8014], ["O", 0.7675, 0.7604, 0.2901], ["O", 0.1077, 0.5067, 0.6331], ["O", 0.3018, 0.5901, 0.4462], ["Ga", 0.5416, 0.026, 0.3583], ["O", 0.8024, 0.4506, 0.388], ["Sn", 0.0772, 0.3122, 0.3194], ["O", 0.4539, 0.9766, 0.7268], ["O", 0.6929, 0.6448, 0.8802], ["Ga", 0.8278, 0.2987, 0.3643], ["O", 0.6457, 0.4431, 0.8122], ["Sn", 0.6446, 0.0939, 0.7709], ["Ga", 0.0545, 0.0152, 0.7689], ["Sn", 0.6152, 0.598, 0.8079], ["O", 0.0611, 0.3758, 0.5291], ["O", 0.5889, 0.1536, 0.6202], ["O", 0.6648, 0.4883, 0.5805], ["Ga", 0.7533, 0.4051, 0.7743], ["Sn", 0.595, 0.354, 0.3852], ["Ga", 0.4077, 0.679, 0.8014], ["Ga", 0.8175, 0.6107, 0.5514], ["Ga", 0.07, 0.8704, 0.8571], ["Ga", 0.2682, 0.2883, 0.6591], ["O", 0.3455, 0.2454, 0.7811], ["Sn", 0.4884, 0.4556, 0.5581], ["O", 0.9872, 0.6281, 0.5598], ["O", 0.0357, 0.8026, 0.4686], ["Sn", 0.9514, 0.4094, 0.5876], ["Ga", 0.7022, 0.932, 0.8467], ["O", 0.6414, 0.464, 0.3122], ["O", 0.5993, 0.7684, 0.8152], ["O", 0.6779, 0.7889, 0.459], ["O", 0.3875, 0.4436, 0.6219], ["Sn", 0.3886, 0.1186, 0.7332], ["O", 0.28, 0.4454, 0.3346], ["O", 0.9357, 0.7406, 0.6808], ["Sn", 0.9665, 0.2594, 0.7903], ["H", 0.436, 0.4248, 0.2203], ["H", 0.3988, 0.7865, 0.231], ["H", 0.8334, 0.1002, 0.3221], ["H", 0.7292, 0.7293, 0.2564], ["H", 0.5187, 0.3387, 0.8711], ["H", 0.6952, 0.5655, 0.8915], ["H", 0.8705, 0.7284, 0.8953], ["H", 0.7459, 0.8211, 0.9069]]}, "structure_after_r2scan": {"lattice_angstrom": [[11.424, 0.0, 0.0], [-5.712, 9.894, 0.0], [0.0, 0.0, 26.042]], "sites_fractional": [["W", 0.2635, 0.729, 0.0634], ["Se", 0.9294, 0.3962, 0.9987], ["Se", 0.9307, 0.3961, 0.1273], ["W", 0.4301, 0.0635, 0.0624], ["Se", 0.0979, 0.7292, 0.9992], ["Se", 0.0975, 0.729, 0.1278], ["W", 0.2626, 0.2291, 0.0627], ["Se", 0.9305, 0.8964, 0.9995], ["Se", 0.9302, 0.896, 0.1275], ["W", 0.4296, 0.5632, 0.0635], ["Se", 0.0958, 0.228, 0.9983], ["Se", 0.0967, 0.2294, 0.1272], ["W", 0.5967, 0.8963, 0.0632], ["Se", 0.2633, 0.5624, 0.9988], ["Se", 0.2605, 0.5595, 0.1266], ["W", 0.5973, 0.3955, 0.0632], ["Se", 0.2619, 0.0621, 0.9987], ["Se", 0.2636, 0.0629, 0.1269], ["W", 0.7633, 0.7297, 0.0633], ["Se", 0.4307, 0.3976, 0.9995], ["Se", 0.4302, 0.3954, 0.1265], ["W", 0.9299, 0.0629, 0.0632], ["Se", 0.5958, 0.729, 0.9995], ["Se", 0.5965, 0.7299, 0.1278], ["W", 0.7633, 0.2299, 0.0633], ["Se", 0.4299, 0.8956, 0.9987], ["Se", 0.4299, 0.8974, 0.1267], ["W", 0.931, 0.5634, 0.0633], ["Se", 0.5974, 0.23, 0.9986], ["Se", 0.5961, 0.2287, 0.1273], ["W", 0.0965, 0.8948, 0.0633], ["Se", 0.7637, 0.5628, 0.9995], ["Se", 0.7638, 0.5628, 0.1274], ["W", 0.0955, 0.3942, 0.0625], ["Se", 0.7633, 0.0634, 0.9993], ["Se", 0.7634, 0.0631, 0.1275], ["O", 0.2452, 0.0723, 0.4367], ["Ga", 0.2378, 0.3374, 0.7804], ["Sn", 0.4352, 0.4415, 0.3183], ["O", 0.3326, 0.9127, 0.3698], ["O", 0.3834, 0.2279, 0.5576], ["Ga", 0.1453, 0.5216, 0.4947], ["Ga", 0.3977, 0.7282, 0.5725], ["O", 0.9438, 0.7316, 0.9057], ["Ga", 0.0458, 0.5926, 0.3227], ["O", 0.9663, 0.8008, 0.7927], ["O", 0.9814, 0.4886, 0.4641], ["O", 0.2167, 0.9715, 0.545], ["O", 0.2506, 0.8159, 0.4605], ["O", 0.3774, 0.2511, 0.3486], ["O", 0.9881, 0.4211, 0.3512], ["O", 0.342, 0.3957, 0.247], ["Sn", 0.603, 0.7976, 0.3262], ["O", 0.0729, 0.162, 0.6432], ["O", 0.0979, 0.4128, 0.2538], ["Sn", 0.366, 0.061, 0.6024], ["Sn", 0.4365, 0.5789, 0.6816], ["Sn", 0.2946, 0.1219, 0.8495], ["O", 0.9529, 0.2982, 0.7161], ["Sn", 0.1351, 0.7779, 0.5275], ["O", 0.9035, 0.9517, 0.4458], ["O", 0.7736, 0.3031, 0.5355], ["Ga", 0.0367, 0.7654, 0.7327], ["O", 0.6171, 0.2004, 0.3513], ["O", 0.5713, 0.8879, 0.5707], ["O", 0.7646, 0.5932, 0.4787], ["O", 0.5229, 0.5012, 0.3914], ["O", 0.4059, 0.4239, 0.4863], ["O", 0.5529, 0.9687, 0.8396], ["O", 0.491, 0.6413, 0.546], ["O", 0.3467, 0.7156, 0.2191], ["O", 0.0819, 0.6885, 0.3865], ["O", 0.4701, 0.0477, 0.5316], ["Ga", 0.8801, 0.2853, 0.4834], ["Ga", 0.2073, 0.135, 0.3741], ["Ga", 0.6954, 0.2203, 0.6694], ["O", 0.2886, 0.7218, 0.8329], ["O", 0.0695, 0.1635, 0.3575], ["O", 0.8414, 0.7074, 0.3805], ["O", 0.7761, 0.9317, 0.3614], ["O", 0.8816, 0.9471, 0.7257], ["Sn", 0.7736, 0.7706, 0.6874], ["O", 0.8003, 0.7679, 0.5512], ["Ga", 0.7854, 0.6125, 0.3173], ["Sn", 0.9072, 0.5992, 0.4307], ["O", 0.1655, 0.961, 0.7377], ["O", 0.6158, 0.6231, 0.7325], ["O", 0.5411, 0.2606, 0.4522], ["O", 0.7132, 0.0824, 0.7033], ["O", 0.4188, 0.2625, 0.896], ["Sn", 0.8918, 0.0975, 0.6712], ["O", 0.3882, 0.4973, 0.8106], ["O", 0.7728, 0.9066, 0.9023], ["Ga", 0.3263, 0.7898, 0.6875], ["O", 0.7802, 0.0846, 0.5068], ["Sn", 0.7418, 0.9885, 0.4381], ["O", 0.3705, 0.6873, 0.6402], ["O", 0.0689, 0.1712, 0.7617], ["Sn", 0.9941, 0.4898, 0.6976], ["O", 0.0933, 0.9463, 0.3623], ["Sn", 0.3833, 0.1351, 0.4918], ["O", 0.8938, 0.5209, 0.7528], ["Ga", 0.9181, 0.8991, 0.3778], ["O", 0.2959, 0.3971, 0.7129], ["O", 0.8231, 0.1827, 0.6137], ["O", 0.231, 0.6574, 0.3205], ["Ga", 0.1737, 0.8861, 0.4125], ["O", 0.5692, 0.9705, 0.4192], ["O", 0.6108, 0.6704, 0.6391], ["Sn", 0.2965, 0.7272, 0.3952], ["O", 0.0916, 0.03, 0.8436], ["O", 0.9226, 0.6074, 0.2862], ["Ga", 0.3642, 0.8984, 0.841], ["O", 0.4874, 0.6292, 0.287], ["Ga", 0.6679, 0.7953, 0.583], ["Sn", 0.4771, 0.5976, 0.4478], ["O", 0.2294, 0.6665, 0.5419], ["Sn", 0.6555, 0.0937, 0.5596], ["O", 0.7913, 0.9159, 0.6342], ["Ga", 0.8207, 0.7843, 0.4802], ["O", 0.8435, 0.2043, 0.4199], ["O", 0.4166, 0.0708, 0.808], ["Sn", 0.2859, 0.5604, 0.2658], ["O", 0.2358, 0.9259, 0.8752], ["O", 0.3383, 0.1646, 0.6643], ["O", 0.1415, 0.689, 0.7134], ["O", 0.8184, 0.3988, 0.6515], ["O", 0.118, 0.381, 0.8157], ["O", 0.8527, 0.1867, 0.3119], ["O", 0.4669, 0.7105, 0.3849], ["O", 0.5968, 0.2316, 0.7299], ["O", 0.77, 0.2589, 0.8022], ["O", 0.55, 0.9267, 0.3043], ["O", 0.3002, 0.8776, 0.6297], ["O", 0.3889, 0.6863, 0.7322], ["O", 0.7884, 0.0474, 0.8007], ["O", 0.7517, 0.7518, 0.29], ["O", 0.0839, 0.4869, 0.633], ["O", 0.2797, 0.5771, 0.4462], ["Ga", 0.5191, 0.0139, 0.3583], ["O", 0.7787, 0.4356, 0.3888], ["Sn", 0.0613, 0.3088, 0.3194], ["O", 0.4317, 0.9582, 0.7266], ["O", 0.67, 0.6258, 0.8811], ["Ga", 0.8067, 0.2859, 0.3642], ["O", 0.6206, 0.4221, 0.8119], ["Sn", 0.621, 0.0739, 0.7716], ["Ga", 0.0324, 0.995, 0.7701], ["Sn", 0.5919, 0.5781, 0.8095], ["O", 0.0372, 0.3596, 0.5285], ["O", 0.5663, 0.1375, 0.6201], ["O", 0.6417, 0.4711, 0.58], ["Ga", 0.7301, 0.3862, 0.7747], ["Sn", 0.5719, 0.3406, 0.384], ["Ga", 0.3864, 0.6606, 0.8021], ["Ga", 0.7946, 0.5955, 0.5514], ["Ga", 0.0473, 0.848, 0.8582], ["Ga", 0.2449, 0.2693, 0.6597], ["O", 0.3221, 0.2247, 0.7822], ["Sn", 0.4657, 0.4408, 0.5583], ["O", 0.9645, 0.6135, 0.5598], ["O", 0.0123, 0.7889, 0.469], ["Sn", 0.9273, 0.3901, 0.5879], ["Ga", 0.6831, 0.9133, 0.8478], ["O", 0.6189, 0.4512, 0.3118], ["O", 0.577, 0.7493, 0.8165], ["O", 0.6534, 0.7741, 0.4602], ["O", 0.364, 0.4243, 0.6222], ["Sn", 0.3668, 0.1006, 0.734], ["O", 0.262, 0.4394, 0.3346], ["O", 0.9152, 0.7251, 0.6804], ["Sn", 0.9432, 0.2395, 0.7903], ["H", 0.3957, 0.4028, 0.217], ["H", 0.3938, 0.7962, 0.2403], ["H", 0.8198, 0.0927, 0.3211], ["H", 0.7283, 0.7352, 0.2539], ["H", 0.4968, 0.3176, 0.874], ["H", 0.6656, 0.5462, 0.8961], ["H", 0.8502, 0.6969, 0.895], ["H", 0.7408, 0.8111, 0.9078]]}, "definitions": "The barrier for holes is the channel's valence edge less the insulator's, and that for electrons is the insulator's conduction edge less the channel's. By our own rule, the glass's valence edge passes over one filled level for every 20 anions, which in oxides usually puts it 0.2 to 0.7 eV under the highest, and with nitrogen can put it further. Its conduction edge passes over up to as many empty levels that are spread over fewer than ten atoms.", "run_times": ["r²SCAN and HSE06 on the channel in our DFT code, 2 runs (3 to 12 atoms): 24 to 45 s each on 16 vCPUs (AMD EPYC, Intel Xeon).", "melt, quench and vibrations of the glass with PET-MAD, 6 runs (121 atoms): 1,995 to 3,324 s each on 4 vCPUs (AMD EPYC).", "r²SCAN relaxation of the glass in our DFT code, 6 runs (121 atoms): 168 to 764 s each on 16 vCPUs (AMD EPYC, Intel Xeon).", "levels of the glass in our DFT code, once with HSE06 and twice with dielectric-dependent PBE0, 6 runs (121 atoms): 390 to 684 s each on 16 vCPUs (AMD EPYC, Intel Xeon).", "melt and quench of the film with PET-MAD, 16 runs (144 atoms): 1,866 to 4,532 s each on 4 vCPUs (AMD EPYC).", "relaxation of the sheet on the film with PET-MAD and D3, 16 runs (180 atoms): 443 to 1,261 s each on 4 vCPUs (AMD EPYC).", "r²SCAN+rVV10 relaxation of the stack in our DFT code, 16 runs (180 atoms): 93 to 167 s each on 16 vCPUs (AMD EPYC, Intel Xeon)."]}